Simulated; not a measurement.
{"formula": "C4H10Co2Cs2O12P4", "space_group": "P2_1/c", "property": "refractive index and optical absorption", "method": {"name": "r²SCAN+rVV10 by independent particles, moved to HSE06's gap, without excitons, local fields, phonons or spin–orbit coupling", "program": "dft", "known_error": "We have no test on magnets, and in our tests on 54 other crystals with direct gaps over 1.2 eV, it missed the refractive index measured below the gap by 3% on average."}, "notes": ["The onsets share the error of HSE06's gap. In our tests on 44 magnetic insulators of 3d metals, HSE06 missed the measured gap, mostly an edge of absorption, by 0.7 eV on average, and was usually too wide.", "Coordinates of k are in the reciprocal axes of the conventional cell.", "The remaining notes are on the crystal's structure and ground state.", "Without a U, the gap in r²SCAN+rVV10 of a compound with moments on an open d shell can be several times too narrow.", "r²SCAN+rVV10 can choose the wrong magnetic order, or give one to a crystal that really has none."], "caution": "Some of these results are doubtful; see the notes after them.", "structure": {"cell": {"a": 8.115, "b": 9.591, "c": 10.765, "beta": 101.35}, "sites": [["Cs", "4e", 0.2425, 0.0718, 0.4154], ["Co", "4e", 0.2513, 0.7229, 0.1689], ["H", "4e", 0.0456, 0.5451, 0.6398], ["H", "4e", 0.1593, 0.0267, 0.9459], ["H", "4e", 0.2462, 0.1935, 0.717], ["H", "4e", 0.3852, 0.6216, 0.4424], ["H", "4e", 0.3962, 0.1143, 0.0512], ["C", "4e", 0.0315, 0.5124, 0.4386], ["C", "4e", 0.491, 0.5503, 0.4435], ["P", "4e", 0.0243, 0.6933, 0.3918], ["P", "4e", 0.4597, 0.0392, 0.7935], ["O", "4e", 0.0714, 0.7009, 0.2609], ["O", "4e", 0.1573, 0.2413, 0.1163], ["O", "4e", 0.1478, 0.7221, 0.9897], ["O", "4e", 0.3204, 0.1472, 0.8024], ["O", "4e", 0.3762, 0.6085, 0.7216], ["O", "4e", 0.4058, 0.5634, 0.1843]], "relaxed_in": "r²SCAN+rVV10", "starting_structure": "a measured one from the Crystallography Open Database"}, "values": {"refractive_index_at_long_wavelengths": 1.58, "electronic_permittivity": 2.5, "refractive_index_at_589_nm": 1.59, "refractive_index_at_589_nm_by_polarisation": {"along b": 1.58, "at 16° from a": 1.59, "at 27° from c": 1.6}, "birefringence_at_long_wavelengths": 0.022, "birefringence_at_589_nm": 0.023, "abbe_number": 78, "onset_of_direct_absorption_at_1_per_μm_eV": 5.34, "onset_above_band_gap_eV": 0.02, "onset_of_direct_absorption_at_10_per_μm_eV": 6.99, "direct_absorption_at_589_nm_per_μm": 0, "efficiency_of_an_ideal_solar_cell_0.5_μm_thick_by_direct_absorption_percent": 0.0}, "ground_state": {"method": "r²SCAN+rVV10", "program": "dft", "energy_above_hull_meV_per_atom": 50, "magnetic_order": "antiferromagnetic"}, "notes_on_the_results": {"notes": ["Every transition is moved up by 2.83 eV, which makes the least direct gap 5.34 eV, as in HSE06. That is also its band gap, to within 0.02 eV.", "The transition across r²SCAN+rVV10's least direct gap, at the zone-boundary point k = (0.5, 0.5, −0.5), is forbidden or nearly so: its Kane energy 2|p|²/m is under 0.01 eV. No transition at that point up to 3.0 eV higher has a mean Kane energy of 1 eV.", "The polarisations' onsets lie close together: their spread, from where one reaches 1 per μm to where all do, is 0.03 eV.", "Up to 12 eV, the mean ε₂, smoothed by 0.1 eV, has a peak of 0.44 at 7.0 eV.", "The shift exceeds the gap that it corrects, so the strength of the absorption near the edge is uncertain. Where that absorption is strong, the index is uncertain too, even at long wavelengths. In a magnet one shift for all transitions is crude, and those within an ion's own shell, which colour many such crystals, are missing."]}, "run_times": {"this_property": ["HSE06 single point with band energies (68 atoms, 12 k-points, bands at 8 k-points, spin-polarised): 2.2 min on 32 vCPUs (AMD EPYC).", "r²SCAN+rVV10 single point with independent-particle optics (68 atoms, 54 k-points, 374 bands, k·p interpolation between the k-points, spin-polarised): 4.5 min on 16 vCPUs (AMD EPYC).", "r²SCAN+rVV10 single point with independent-particle optics (68 atoms, 54 k-points, 1 k-point for the optics, 121 empty bands, spin-polarised): 4.5 min on 16 vCPUs (AMD EPYC).", "Together these used 3.6 vCPU-hours."]}}